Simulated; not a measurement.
{"formula": "BiMg2InO6", "space_group": "R3", "property": "dielectric response", "method": {"name": "r²SCAN perturbation theory, at 0 K", "program": "dft", "known_error": "In our tests of r²SCAN on salts of Pb or Bi, without spin–orbit coupling, the static permittivity was typically 17% from the measured one and up to 68% (12 crystals), and no electronic permittivity under 10 was compared with a measurement."}, "notes": ["r²SCAN can greatly overstate the polar distortion of a salt of Pb or Bi, and the frequencies and the static permittivity may then be well off.", "The indices and the reflectance, at normal incidence, hold well below the gap and above the vibrations, and the polarisability is by Clausius and Mossotti's relation. A single permittivity is a mean over directions, and the single index and the reflectance follow from the mean electronic permittivity. The principal indices are listed lowest first, and the birefringence is their spread.", "Tensors have x along a and y in the plane of a and b, and a Born tensor is that of the atom at its site's listed position, with a row for each direction of the field. An element's sites are numbered in the structure's order.", "The listed frequencies are harmonic, at Γ and transverse, with each degenerate set given once. Stability away from Γ wasn't calculated.", "The static permittivity is for a cell that keeps its shape, so it leaves out any part from a piezoelectric strain.", "The remaining notes are on the crystal's structure and ground state.", "The gap of an oxide of Zn, Cd, In or tetravalent Sn in r²SCAN is often half the real one."], "caution": "Some of these results are doubtful; see the notes after them.", "structure": {"cell": {"a": 5.339, "c": 14.292}, "sites": [["Bi", "3a", 0, 0, 0], ["Mg", "3a", 0, 0, 0.2075], ["Mg", "3a", 0, 0, 0.7063], ["In", "3a", 0, 0, 0.4935], ["O", "9b", 0.0332, 0.3615, 0.2709], ["O", "9b", 0.0457, 0.6826, 0.7693]], "relaxed_in": "r²SCAN", "starting_structure": "a calculated one from the Alexandria database"}, "values": {"static_permittivity": 11.8, "electronic_permittivity": 4.54, "ionic_permittivity": 7.24, "refractive_index": 2.13, "principal_refractive_indices": [2.118, 2.135, 2.135], "birefringence": 0.017, "reflectance_below_the_gap": 0.13, "electronic_polarisability_Å3_per_formula_unit": 15.2, "static_permittivity_tensor": [[10.8, 0, 0], [0, 10.8, 0], [0, 0, 13.7]], "electronic_permittivity_tensor": [[4.56, 0, 0], [0, 4.56, 0], [0, 0, 4.49]], "born_charges_e": [{"site": "Bi", "mean": 4.51, "tensor": [[4.5, -0.63, 0], [0.63, 4.5, 0], [0, 0, 4.53]]}, {"site": "Mg1", "mean": 2.13, "tensor": [[2.05, -0.39, 0], [0.39, 2.05, 0], [0, 0, 2.31]]}, {"site": "Mg2", "mean": 2.03, "tensor": [[2.23, 0.21, 0], [-0.21, 2.23, 0], [0, 0, 1.62]]}, {"site": "In", "mean": 3.63, "tensor": [[3.55, 0.7, 0], [-0.7, 3.55, 0], [0, 0, 3.81]]}, {"site": "O1", "mean": -2.07, "tensor": [[-2.15, -0.11, 0.49], [-0.12, -2.0, 0.06], [0.64, 0.01, -2.06]]}, {"site": "O2", "mean": -2.03, "tensor": [[-2.25, -0.06, 0.39], [-0.13, -1.82, 0.3], [0.37, 0.38, -2.04]]}], "infrared_active_frequencies_cm-1": [157, 178, 224, 263, 280, 300, 309, 348, 358, 395, 405, 442, 452, 502, 505, 542, 594, 624], "permittivity_that_each_adds": [0.13, 0.28, 1.26, 0.86, 0.03, 0.12, 1.07, 0.0, 0.58, 0.01, 0.56, 0.22, 1.52, 0.21, 0.12, 0.16, 0.1, 0.0], "other_optical_frequencies_cm-1": [], "highest_polar_longitudinal_frequency_cm-1": 647}, "ground_state": {"method": "r²SCAN", "program": "dft", "energy_above_hull_meV_per_atom": 0, "magnetic_order": "none"}, "notes_on_the_results": {"notes": ["The k-mesh may be coarse for the vibrations. It wasn't refined further, since a small error in their forces would change the static permittivity by under 4%.", "Of the 7.24 that the ions add to the mean permittivity, 1.52 comes from the vibration at 452 cm⁻¹ (kinetic energy 80% O and 18% Mg), 1.26 from that at 224 cm⁻¹ (45% O, 28% Mg, 14% Bi and 12% In) and 1.07 from that at 309 cm⁻¹ (58% Mg and 42% O). The lowest vibration that adds 0.1 or more is at 157 cm⁻¹ (57% In, 28% Bi and 12% Mg), and adds 0.13. The polar vibrations' mean frequency, weighted by what each adds and taken over inverse squares, is 295 cm⁻¹.", "The lowest optical vibration's kinetic energy is 57% In, 28% Bi and 12% Mg, and the highest one's 100% O."]}, "run_times": {"this_property": ["r²SCAN DFPT Γ-point phonons, permittivity and Born charges with their ground state (10 atoms, 5×5×5 k-mesh, further k-points of its own for the field's response): 42 s on 16 vCPUs (AMD EPYC)."]}}